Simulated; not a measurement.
{"formula": "LiNH2SO3", "space_group": "Pca2_1", "property": "spontaneous polarisation and its reversal", "method": {"name": "r²SCAN, by the Berry phase along a path from a relaxed non-polar structure, at 0 K", "program": "The DFT code, with our own scripts for that structure, the path, the branch and the barrier", "known_error": "In our tests on 22 ferroelectric phases, the polarisation at 0 K was typically 28% from the one measured at finite temperature and usually too high, by half or more in all five with barriers under 5 meV per atom. At worst it was 6.6 times the measured one in SrBi₂Ta₂O₉ and 3.5 times in Sn₂P₂S₆, or 1.9 and 2.3 times other published values, which we took up only after seeing those misses. No measurement tests the barrier or the field."}, "notes": ["The reference was relaxed with its symmetry held, and is given with its own axes, origin and order of sites.", "References were sought only in the crystal's primitive cell. An antipolar order that needs a larger cell wasn't tried, and could lie far lower, even below the crystal.", "The remaining notes are on the crystal's structure and ground state.", "The gap in r²SCAN is typically 20 to 30% too narrow, by our tests."], "caution": "Some of these results are doubtful; see the notes after them.", "structure": {"cell": {"a": 16.31, "b": 5.026, "c": 8.28}, "sites": [["Li", "4a", 0.0932, 0.0584, 0], ["Li", "4a", 0.1559, 0.5495, 0.2062], ["N", "4a", 0.087, 0.4756, 0.7105], ["N", "4a", 0.1663, 0.9859, 0.4907], ["H", "4a", 0.0305, 0.5165, 0.7575], ["H", "4a", 0.0944, 0.5701, 0.6026], ["H", "4a", 0.159, 0.0808, 0.5984], ["H", "4a", 0.2219, 0.0247, 0.4402], ["S", "4a", 0.0909, 0.051, 0.3674], ["S", "4a", 0.1597, 0.5591, 0.8366], ["O", "4a", 0.0191, 0.9409, 0.446], ["O", "4a", 0.0821, 0.3371, 0.3359], ["O", "4a", 0.1144, 0.9116, 0.2176], ["O", "4a", 0.1372, 0.4186, 0.9865], ["O", "4a", 0.1621, 0.8471, 0.8638], ["O", "4a", 0.2347, 0.4606, 0.7636]], "relaxed_in": "r²SCAN", "starting_structure": "a measured one from the Crystallography Open Database"}, "values": {"spontaneous_polarisation_μC_per_cm2": null, "switching_barrier_upper_bound_meV_per_atom": 284, "polar_well_depth_upper_bound_meV_per_atom": 4.7, "ideal_switching_field_upper_bound_MV_per_cm": null, "polarisation_by_this_route_μC_per_cm2": 0, "reference_band_gap_eV": 6.19, "reference_energy_above_the_crystal_meV_per_atom": 4.7, "reference_structure": {"space_group": "P2_1/c", "cell": {"a": 8.261, "b": 5.037, "c": 16.27, "beta": 90.3}, "sites": [["Li", "4e", 0.104, 0.1776, 0.2852], ["Li", "4e", 0.3868, 0.6804, 0.0374], ["N", "4e", 0.1123, 0.2189, 0.5458], ["N", "4e", 0.3878, 0.7326, 0.7965], ["H", "4e", 0.0078, 0.7476, 0.4638], ["H", "4e", 0.1529, 0.2266, 0.1024], ["H", "4e", 0.3408, 0.7185, 0.3524], ["H", "4e", 0.4993, 0.1902, 0.2108], ["S", "4e", 0.2292, 0.1881, 0.9715], ["S", "4e", 0.2673, 0.681, 0.2214], ["O", "4e", 0.1137, 0.6843, 0.7413], ["O", "4e", 0.1531, 0.2095, 0.3977], ["O", "4e", 0.243, 0.1073, 0.718], ["O", "4e", 0.2482, 0.6027, 0.4675], ["O", "4e", 0.344, 0.7172, 0.6477], ["O", "4e", 0.3849, 0.187, 0.4925]]}}, "ground_state": {"method": "r²SCAN", "program": "dft", "energy_above_hull_meV_per_atom": 78, "magnetic_order": "none"}, "notes_on_the_results": {"notes": ["The polarisation is given as this route's and not as the crystal's, since the route carries so little charge for its barrier that a field is unlikely to drive it.", "The polarisation by this route is under 0.3 μC/cm², which the calculation doesn't resolve, and is given as 0. The polarisation by this route is the change from the reference, a non-polar structure halfway to the reversed crystal, on the one branch that the Berry phase follows over 8 points of a path from there to the crystal, which are interpolated and not relaxed. It is the charge that this route carries, and one that moves other atoms, or turns whole molecules, can give another size or the opposite sign.", "The path has a hump, 43% of the way from the crystal to the reference. It may be far smaller or absent on a better path, and another route could be easier. Without the hump, the barrier would be the reference's own height.", "No switching field is given, since the polarisation is under 1 μC/cm².", "The path has a gap at every point that was calculated.", "The search went on to far references, which take a large shear, or a shift of over 1.2 Å for some atom or 0.56 Å as a root mean square, but any that DFT was given couldn't be relaxed, or changed too far as it relaxed."]}, "run_times": {"this_property": ["r²SCAN relaxation, 2 runs (64 atoms): 22 s (18 k-points, 6 steps) and 52 s (12 k-points, 13 steps) on 16 vCPUs (Intel Xeon).", "r²SCAN single point, 2 runs (64 atoms): 12 s (60 k-points) and 34 s (70 k-points) on 16 vCPUs.", "r²SCAN single point with band energies, 2 runs (64 atoms, 12 k-points): 21 s (bands at 10 k-points) and 26 s (bands at 42 k-points) on 16 vCPUs (Intel Xeon).", "r²SCAN single point with Berry-phase polarisation, 8 runs (64 atoms, 30 k-points): 18 to 42 s each on 16 vCPUs, summing to 3.6 min.", "r²SCAN relaxation, unconverged (64 atoms, 12 k-points, 30 steps): 1.7 min on 16 vCPUs (Intel Xeon).", "Together these used 2.1 vCPU-hours."]}}